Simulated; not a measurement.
{"series": "Sn on Si's site in β-Si3N4, at each charge, as a scatterer of heat", "what_changes": "the charge", "about": "These values are gathered from the members' own records, and the series may have further members that aren't given here. A pair of members is compared in the methods that have both. The methods disagree on it if two put it in opposite orders, each by more than any stated margin, and it's otherwise too close to tell if one is within that margin. Signs are counted likewise. A percentage is null where the mean size is within the margin. Agreement between methods doesn't show that they're right.", "quantities": [{"quantity": "the thermal resistivity that 1e20 defects per cm³ add at 300 K, in m K/kW", "methods_and_checks": ["Each value is from VASP's force constants in that method, our T-matrix for one defect, and phono3py's Boltzmann equation, with our own sum over the three lowest branches. HSE06 and PBEsol take part of their force constants from r²SCAN, so the three aren't independent. Scattering by free carriers is left out, and for dopants that give them the measured added resistivity is typically four times r²SCAN's. For other impurities r²SCAN's is typically off by a factor of 1.6, either way. Both missed our pass mark of 1.5. Defects nearly always lower the conductivity, so the tally of signs says little here."], "members": [{"member": "a charge of 0", "note": "Our conductivity of pure β-Si3N4 is 1.5 to 2 times the measured one.", "r²SCAN": 8.81, "HSE06": 8.71, "PBEsol": 10.2}, {"member": "a charge of −2", "note": "In r²SCAN the guest has moved 1.8 Å off the site of the Si that it replaces, so it isn't a plain substitution, and is more like an interstitial beside a vacancy. Our conductivity of pure β-Si3N4 is 1.5 to 2 times the measured one.", "r²SCAN": 9.79, "HSE06": 9.85, "PBEsol": 11.4}], "agreement": {"all methods": {"on_each_member's_sign": {"agree": 2, "disagree": 0}, "on_each_pair's_order": {"agree": 1, "disagree": 0}}, "HSE06 against r²SCAN": {"on_each_member's_sign": {"agree": 2, "disagree": 0}, "on_each_pair's_order": {"agree": 1, "disagree": 0}, "mean_difference": -0.02, "mean_absolute_difference_as_percent_of_the_mean_size": 0.9, "mean_absolute_difference_in_changes_between_members_as_percent_of_their_mean_size": 16.3}, "PBEsol against r²SCAN": {"on_each_member's_sign": {"agree": 2, "disagree": 0}, "on_each_pair's_order": {"agree": 1, "disagree": 0}, "mean_difference": 1.5, "mean_absolute_difference_as_percent_of_the_mean_size": 16.1, "mean_absolute_difference_in_changes_between_members_as_percent_of_their_mean_size": 22.4}}}, {"quantity": "the fall in the conductivity, as a mean over directions, at 300 K with 1e20 defects per cm³, in per cent", "methods_and_checks": ["Each value is from VASP's force constants in that method, our T-matrix for one defect, and phono3py's Boltzmann equation, with our own sum over the three lowest branches. HSE06 and PBEsol take part of their force constants from r²SCAN, so the three aren't independent. Scattering by free carriers is left out, and for dopants that give them the measured added resistivity is typically four times r²SCAN's. For other impurities r²SCAN's is typically off by a factor of 1.6, either way. Both missed our pass mark of 1.5. Defects nearly always lower the conductivity, so the tally of signs says little here."], "members": [{"member": "a charge of 0", "note": "Our conductivity of pure β-Si3N4 is 1.5 to 2 times the measured one.", "r²SCAN": 64.7, "HSE06": 64.4, "PBEsol": 62.6}, {"member": "a charge of −2", "note": "In r²SCAN the guest has moved 1.8 Å off the site of the Si that it replaces, so it isn't a plain substitution, and is more like an interstitial beside a vacancy. Our conductivity of pure β-Si3N4 is 1.5 to 2 times the measured one.", "r²SCAN": 67.1, "HSE06": 67.1, "PBEsol": 65.2}], "agreement": {"margin": 1.0, "all methods": {"on_each_member's_sign": {"agree": 2, "disagree": 0}, "on_each_pair's_order": {"agree": 1, "disagree": 0}}, "HSE06 against r²SCAN": {"on_each_member's_sign": {"agree": 2, "disagree": 0}, "on_each_pair's_order": {"agree": 1, "disagree": 0}, "mean_difference": -0.15, "mean_absolute_difference_as_percent_of_the_mean_size": 0.2, "mean_absolute_difference_in_changes_between_members_as_percent_of_their_mean_size": 12.5}, "PBEsol against r²SCAN": {"on_each_member's_sign": {"agree": 2, "disagree": 0}, "on_each_pair's_order": {"agree": 1, "disagree": 0}, "mean_difference": -2.0, "mean_absolute_difference_as_percent_of_the_mean_size": 3.0, "mean_absolute_difference_in_changes_between_members_as_percent_of_their_mean_size": 8.3}}}, {"quantity": "the guest's mean stiffness against being moved alone, as a change in per cent from that of the atom that it replaces", "methods_and_checks": ["Each value is from VASP's force constants in that method, our T-matrix for one defect, and phono3py's Boltzmann equation, with our own sum over the three lowest branches. HSE06 and PBEsol take part of their force constants from r²SCAN, so the three aren't independent. Scattering by free carriers is left out, and for dopants that give them the measured added resistivity is typically four times r²SCAN's. For other impurities r²SCAN's is typically off by a factor of 1.6, either way. Both missed our pass mark of 1.5."], "members": [{"member": "a charge of 0", "note": "Our conductivity of pure β-Si3N4 is 1.5 to 2 times the measured one.", "r²SCAN": -11.0, "HSE06": -11.0, "PBEsol": -13.0}, {"member": "a charge of −2", "note": "In r²SCAN the guest has moved 1.8 Å off the site of the Si that it replaces, so it isn't a plain substitution, and is more like an interstitial beside a vacancy. Our conductivity of pure β-Si3N4 is 1.5 to 2 times the measured one.", "r²SCAN": -55.0, "HSE06": -55.0, "PBEsol": -57.0}], "agreement": {"margin": 2.0, "all methods": {"on_each_member's_sign": {"agree": 2, "disagree": 0}, "on_each_pair's_order": {"agree": 1, "disagree": 0}}, "HSE06 against r²SCAN": {"on_each_member's_sign": {"agree": 2, "disagree": 0}, "on_each_pair's_order": {"agree": 1, "disagree": 0}, "mean_difference": 0.0, "mean_absolute_difference_as_percent_of_the_mean_size": 0.0, "mean_absolute_difference_in_changes_between_members_as_percent_of_their_mean_size": 0.0}, "PBEsol against r²SCAN": {"on_each_member's_sign": {"agree": 2, "disagree": 0}, "on_each_pair's_order": {"agree": 1, "disagree": 0}, "mean_difference": -2.0, "mean_absolute_difference_as_percent_of_the_mean_size": 6.1, "mean_absolute_difference_in_changes_between_members_as_percent_of_their_mean_size": 0.0}}}]}